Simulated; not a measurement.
{"formula": "Cs2MnNp2S6", "space_group": "C2/m", "property": "Bader charges", "method": {"name": "r²SCAN+rVV10, with Bader's analysis of the density", "program": "our DFT code", "known_error": "In our tests on over 100 crystals, our DFT code's and VASP's mean charges of an element differed by 0.01 e in the median, and by about 0.3 e at most, in perchlorates, where our DFT code's match a calculation with all the electrons."}, "notes": ["A Bader charge is not an oxidation state: in a salt it's usually smaller, and in an alloy it also counts how the atoms share the space.", "Our own script averages the atoms' charges, and gives any maximum of the density on a bond between two like atoms of a non-metal or metalloid to those atoms.", "The values leave out spin–orbit coupling.", "The remaining notes are on the crystal's structure and ground state.", "A partly filled 5f shell has several states in r²SCAN, and a calculation can end in one that is up to 0.1 eV per atom above the lowest, with another gap and another ranking of the magnetic orders.", "The ground state's moments on neptunium are the spins alone, without the orbital moments that spin–orbit coupling brings. The real moments on neptunium, and their order, may be quite different, or they may vanish.", "r²SCAN puts the filled 5f levels of neptunium too high and the empty ones too low, so the real gap may be much wider than r²SCAN's.", "r²SCAN+rVV10 can choose the wrong magnetic order, or give one to a crystal that really has none."], "values": {"mean_charges_e": {"Cs": 0.82, "Mn": 1.3, "Np": 2.05, "S": -1.17}, "mean_basin_volumes_Å3": {"Cs": 36.9, "Mn": 12.4, "Np": 19.0, "S": 31.4}}, "structure": {"cell": {"a": 6.829, "b": 11.789, "c": 8.464, "beta": 105.22}, "sites": [["Cs", "4g", 0, 0.1648, 0], ["Mn", "2c", 0, 0, 0.5], ["Np", "4h", 0, 0.3335, 0.5], ["S", "4i", 0.2698, 0, 0.325], ["S", "8j", 0.2231, 0.165, 0.6765]], "relaxed_in": "r²SCAN+rVV10", "starting_structure": "a calculated one from the Alexandria database"}, "ground_state": {"method": "r²SCAN+rVV10", "program": "our DFT code", "energy_above_hull_meV_per_atom": 21, "magnetic_order": "antiferromagnetic"}, "notes_on_the_results": {"notes": ["The basins leave out 5% of the cell, where the density is under 0.001 electrons per bohr³."]}, "run_times": {"this_property": ["Our DFT code, r²SCAN+rVV10 single point with Bader charges (22 atoms, 72 k-points, spin-polarised): 12 min on 16 vCPUs (Intel Xeon)."]}}